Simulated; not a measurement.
{"material": "amorphous B₆₀H₁₈C₁₄N₈ at 1.770 g/cm³", "family": "covalent amorphous films", "design": {"base": "B", "second": "H", "second_percent": 18, "third": "N", "third_percent": 8, "fourth": "C", "fourth_percent": 14, "packing": 70}, "nominal_atomic_percent": {"B": 60.0, "C": 14.0, "H": 18.0, "N": 8.0}, "method": "Learned potentials (NEPs) cooled 6 melts of about 113 atoms (starting temperature 2700 to 3500 K) at 5.9 to 31 K/ps, at the design's density. Of several coolings of each, the amorphous one of lowest energy was annealed by the learned potential PET-MAD. The amorphous ones were 6 from NEP89. r²SCAN+rVV10 then relaxed each glass's atoms at 0 K. Springs hindered gas molecules from forming while it was hot, and where there is Si they also hinder any O from bonding to C or H. The density is an input. So fast a quench leaves far more dangling bonds than a real film has, and the composition may really crystallise or unmix. VASP then calculated the cells in r²SCAN+rVV10 at one k-point, without spin. A cell counts as relaxed if no force is over 0.15 eV/Å. A learned potential proposes how the ions follow a strain or a field, and directions in which it slides are pinned. That can leave one cell's modulus a fifth too high. The moduli are Voigt's averages, an upper bound. Neighbours are counted within 0.4 Å of the sum of their covalent radii but not across four-membered rings, and their means are over the atoms other than hydrogen. The mean bond length averages each kind of bond's median, and leaves out bonds to hydrogen. The formation energy is from the elements' crystals and molecules, whose runs had their own cutoff and k-meshes, with no correction. The electrons' responses are plain r²SCAN's. The spectrum is of independent electrons on a finer mesh, with the empty bands raised by HSE06's shift. The index is at 633 nm, from ε∞ in a finite field, with that spectrum's dispersion. A defect's absorption can pull a cell's index below √ε∞.", "check_against_measurements": {"summary": "Against measurements on deposited films, at their measured densities, this method's mean error, and its root-mean-square error in a change, were: Young's modulus 15% high and 31% (9 cases, and 4 with no value); index 31% high and 76% (10 cases, and 7 with no value); dielectric constant κ 4% low and 23% (13 cases, and 1 with no value). Over amorphous materials of all sorts, they were 1% high and 2% for 50 bond lengths, and 1% high and 13% for 53 coordination numbers. The index did no better than predicting no change. No formation energy or thermal conductivity was compared.", "properties": {"Young's modulus": {"bar": "missed, with an error in a change of 31%, against a bar of 22% and 143% for predicting no change", "least_change_taken_as_resolved": "37%"}, "dielectric constant κ": {"bar": "missed, with an error in a change of 23%, against a bar of 15% and 40% for predicting no change", "least_change_taken_as_resolved": "27%"}, "mean bond length": {"bar": "missed, with an error in a change of 2.7% among films, against a bar of 2% and 22% for predicting no change", "least_change_taken_as_resolved": "4%"}, "mean coordination number": {"bar": "missed, with an error in a change of 13% (15% among films), against a bar of 10% and 69% for predicting no change", "least_change_taken_as_resolved": "17%"}}, "failed": {"refractive index": "an error in a change of 76%, against a bar of 3.5% and 18% for predicting no change"}}, "density_g_per_cm3": {"mean": 1.77, "standard_error": 0.0, "cells": 6}, "youngs_modulus_gpa": {"mean": 144.792, "standard_error": 6.673, "cells": 5}, "mean_coordination": {"mean": 4.571, "standard_error": 0.065, "cells": 6}, "mean_bond_length_angstrom": {"mean": 1.695, "standard_error": 0.004, "cells": 6}, "formation_energy_ev_per_atom": {"mean": 0.025, "standard_error": 0.014, "cells": 6}, "pressure_gpa": {"mean": -1.81, "standard_error": 0.773, "cells": 6}, "reuss_lower_bound_on_youngs_modulus_gpa": 132.806, "neighbours": {"B": {"B": {"number": 3.759, "median_distance_angstrom": 1.786}, "C": {"number": 0.631, "median_distance_angstrom": 1.584}, "H": {"number": 0.172, "median_distance_angstrom": 1.196}, "N": {"number": 0.389, "median_distance_angstrom": 1.468}}, "C": {"B": {"number": 2.695, "median_distance_angstrom": 1.584}, "C": {"number": 0.463, "median_distance_angstrom": 1.481}, "H": {"number": 0.579, "median_distance_angstrom": 1.098}, "N": {"number": 0.042, "median_distance_angstrom": 1.454}}, "H": {"B": {"number": 0.574, "median_distance_angstrom": 1.196}, "C": {"number": 0.451, "median_distance_angstrom": 1.098}, "N": {"number": 0.049, "median_distance_angstrom": 1.03}}, "N": {"B": {"number": 2.926, "median_distance_angstrom": 1.468}, "C": {"number": 0.074, "median_distance_angstrom": 1.454}, "H": {"number": 0.111, "median_distance_angstrom": 1.03}}}, "notes_on_the_results": {"remarks": ["Cell 1 gave no response to a field. Its Born charges missed their sum rule by over 0.1 e an atom, as a stalled run's can, and it is left out.", "Cell 1 gave no elastic constants. The learned potential, which proposes the ions' moves, kept sliding into other minima.", "Cell 3 gave no response to a field. Its ε∞ was very uneven or far too large, as a level in the gap can make it, and is left out.", "Cell 4 gave no response to a field. Its gap in r²SCAN is under 0.25 eV, which is too narrow for a finite field.", "HSE06's highest filled and lowest empty levels at Γ, which may be a defect's, lie 0.74, 1.32, 0.60, 0.38 eV apart in the cells. It puts the six levels on each side of the gap 0.57 eV further apart, on average, than r²SCAN does."]}, "run_times": ["melt and quenches on learned NEPs in LAMMPS, and an anneal on PET-MAD-S 1.6, 6 runs (111 to 116 atoms): 6,182 to 8,111 s each on 4 vCPUs (AMD EPYC).", "r²SCAN+rVV10 relaxation in VASP, 6 runs (111 to 116 atoms): 539 to 1,444 s each on 16 vCPUs (AMD EPYC, Intel Xeon).", "r²SCAN response to a field in VASP, 3 runs (112 to 116 atoms): 675 to 1,820 s each on 16 vCPUs (AMD EPYC, Intel Xeon).", "a step, with no result: 3,160 s on 16 vCPUs (Intel Xeon).", "r²SCAN+rVV10 elastic constants in VASP, with no result: 527 s on 16 vCPUs (AMD EPYC).", "HSE06 levels in VASP, 4 runs (112 to 116 atoms): 68 to 119 s each on 16 vCPUs (AMD EPYC).", "r²SCAN optical spectrum in VASP, 4 runs (112 to 116 atoms): 201 to 490 s each on 16 vCPUs (AMD EPYC, Intel Xeon).", "r²SCAN+rVV10 force constants in VASP, 2 runs (112 to 116 atoms): 443 to 798 s each on 16 vCPUs (AMD EPYC).", "r²SCAN+rVV10 elastic constants in VASP, 5 runs (111 to 116 atoms): 936 to 1,240 s each on 16 vCPUs (AMD EPYC, Intel Xeon).", "r²SCAN response to a field in VASP, with no result: 87 s on 16 vCPUs (AMD EPYC)."]}